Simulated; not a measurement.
{"fragment": "PF", "formula": "PF", "face": "Rh(111)", "about": "Part of a network of reactions for the thermal atomic layer deposition of Rh on itself. The slab was cut from the crystal at rev-vdW-DF2's lattice (a = 3.811 Å), and is 6.6 Å thick, with its lowest 50% of atoms held. In rev-vdW-DF2's tests of this slab with Cl, CO and an adatom, a finer k-mesh than the energies' moved an energy of adsorption by up to 0.01 eV (0.6%), a wider cell (where the site was the same) by 0.04 eV (2.1%), and more held layers by 0.06 eV (3.0%), where the percentages are of those energies' mean size. The clean slab has no moment in rev-vdW-DF2, but r²SCAN+rVV10 has a magnetic state that is 3 meV an atom lower, which isn't used.", "method": "Plane-wave PAW DFT. rev-vdW-DF2 made the structures and vibrations, from starts that learned potentials proposed, and r²SCAN+rVV10, optB88-vdW and RPBE are single points on those structures. optB88-vdW is close kin to rev-vdW-DF2, so their agreement shows little, and RPBE has no dispersion, so it binds large fragments too weakly. A star marks what is adsorbed. Each fragment is alone in its cell on a clean face, where a film that grows is crowded and rough. Energies are electronic, with no zero-point energy unless they say so. The slab is Rh64, with its lowest 32 atoms held, in a cell of 1.01 nm² by 22.5 Å, with a dipole correction. Its k-mesh is 2×2 shifted for structures and 3×3 shifted for energies, which are extrapolated from a Gaussian smearing of 0.2 eV. Each energy had a search for lower electronic states. rev-vdW-DF2's also tested for a magnet, and the other methods have spin only where it found one. Free molecules and solids were relaxed in rev-vdW-DF2 too, in cells and meshes of their own, and each method has one cutoff for them and the slab. Atoms count as bonded within 1.22 times the sum of their covalent radii plus 0.1 Å, and hollows of different stacking aren't told apart. Wavenumbers are with the slab held still, so by the reduced mass the stretch of a bond to one of its atoms is too low, by up to about half where that atom is much the lighter.", "search": "The learned potential PET-MAD relaxed 40 starts, which were made by docking it at random sites. It then tried 16 changes to the lowest. Another learned potential relaxed 48 more starts. DFT relaxed 2 of the proposed structures.", "known_errors": ["Against 9 binding energies of H, O and small molecules on Ru, Rh and Ir, derived from measurements, the mean absolute error was 0.33 eV (29% of the mean size) in rev-vdW-DF2, 0.49 (43%) in r²SCAN+rVV10, 0.33 (29%) in optB88-vdW and 0.29 (25%) in RPBE. In rev-vdW-DF2, all of them were too strong. RPBE's error is mostly that of NH₃ and two alkanes, which it binds too weakly or not at all. In rev-vdW-DF2, 7 differences between them of over 0.2 eV (0.61 on average) were 25% off, and 100% had the right sign. So rev-vdW-DF2 missed our pass mark (0.2 eV and 25%, with differences under 50% off and 85% right in sign). Trends between faces are barely tested. No measured case had a halogen, a precursor or a large ligand, or was on Mo or a compound.", "A random 75 early fragments were searched again, about three times as hard and from another seed. In rev-vdW-DF2 that found a state over 0.1 eV lower (3% of a mean formation energy) in 6 of them, by at most 0.8 eV. The larger ones among them had had about 50 to 65 starts on PET-MAD, where later ones have 112."], "first_starts_that_became_something_else_on_PET-MAD": {"F* + P*": 1}, "formation_energy_eV": {"reaction": "HF(g) + PH3(g) → PF* + 2 H2(g)", "rev-vdW-DF2": -2.66, "r²SCAN+rVV10": -2.94, "optB88-vdW": -2.59, "RPBE": -2.0, "range": "0.94 eV, 37% of their mean size (0.35 eV without RPBE)", "signs": "agree"}, "in_rev-vdW-DF2": {"bonded": "P to 3 Rh", "bonds_to_the_slab_Å": {"P2–Rh(s)": [2.2, 2.2, 2.2]}, "own_bonds_Å": {"F1–P2": 1.59}, "bader_charge_e": 0.17, "bader_charges_e": {"F1": -0.78, "P2": 0.95}, "work_function_eV": {"clean": 5.43, "with_it": 5.53}, "d_band_centre_of_the_bonded_atoms_when_clean_eV": -1.77, "largest_move_of_a_slab_atom_Å": 0.13, "wavenumbers_cm-1": "102 102 277 279 285 817", "poses_and_their_eV_above_it_on_the_structures_mesh": [["P to 3 Rh", 0.0], ["P to 3 Rh", 0.11]], "structure_Å": "F1 0.00 0.00 3.14; P2 0.00 0.00 1.55; Rh(s) 1.43 -0.82 0.08; Rh(s) -0.01 1.65 0.08; Rh(s) -1.43 -0.82 0.08"}, "run_times": ["a search for a fragment's poses with the learned potential PET-MAD (66 atoms): 117 s on 16 vCPUs (AMD EPYC).", "relaxations with a learned potential, and not DFT (66 atoms): 5 s on one shared H100.", "rev-vdW-DF2 relaxation of a slab, 3 runs (64 to 66 atoms): 27 to 73 s each on 16 vCPUs (AMD EPYC).", "rev-vdW-DF2 single point on a slab, with a search for lower electronic states, 3 runs (64 to 66 atoms): 21 to 371 s each on 16 vCPUs (AMD EPYC).", "r²SCAN+rVV10 single point on a slab, with a search for lower electronic states, 2 runs (64 to 66 atoms): 103 to 184 s each on 16 vCPUs (AMD EPYC).", "optB88-vdW single point on a slab, with a search for lower electronic states, 2 runs (64 to 66 atoms): 43 to 55 s each on 16 vCPUs (AMD EPYC).", "RPBE single point on a slab, with a search for lower electronic states, 2 runs (64 to 66 atoms): 26 to 41 s each on 16 vCPUs (AMD EPYC).", "rev-vdW-DF2 force constants of an adsorbate by finite differences in the DFT code (66 atoms): 211 s on 16 vCPUs (AMD EPYC)."]}